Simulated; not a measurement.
{"step": "AlH(CH3)2Br* + TiBr3* → Ti(CH3)Br3* + AlH(CH3)Br*", "face": "Al₃Ti(110)", "about": "Part of a network of reactions for the thermal atomic layer deposition of Al3Ti on itself. The slab was cut from the crystal at rev-vdW-DF2's lattice (a = 3.833, c = 8.610 Å), and is 8.1 Å thick, with its lowest 57% of atoms held and Al outermost. In rev-vdW-DF2 it had the lowest surface energy of 23 endings of 9 low-index faces that aren't polar, each in its smallest cell, at chemical potentials midway between those of the film's equilibria with its two neighbouring solids. In rev-vdW-DF2's tests of this slab with Cl, CO and an adatom, a finer k-mesh than the energies' moved an energy of adsorption by up to 0.03 eV (1.9%), a wider cell (where the site was the same) by 0.007 eV (0.5%), and more held layers by 0.07 eV (4.5%), where the percentages are of those energies' mean size.", "method": "Plane-wave PAW DFT in our DFT code. rev-vdW-DF2 made the structures and vibrations, from starts that learned potentials proposed, and r²SCAN+rVV10, optB88-vdW and RPBE are single points on those structures. optB88-vdW is close kin to rev-vdW-DF2, so their agreement shows little, and RPBE has no dispersion, so it binds large fragments too weakly. A star marks what is adsorbed. Each fragment is alone in its cell on a clean face, where a film that grows is crowded and rough. Energies are electronic, with no zero-point energy unless they say so. The slab is Al66Ti18, with its lowest 48 atoms held, in a cell of 1.40 nm² by 27.5 Å, with a dipole correction. Its k-mesh is 2×2 shifted for structures and 3×3 shifted for energies, which are extrapolated from a Gaussian smearing of 0.2 eV. Each energy had a search for lower electronic states. rev-vdW-DF2's also tested for a magnet, and the other methods have spin only where it found one. Wavenumbers are with the slab held still, so by the reduced mass the stretch of a bond to one of its atoms is too low, by up to about half where that atom is much the lighter. Reactants and products are each at their lowest found, and apart, from runs that aren't among those timed here. Atoms count as bonded within 1.22 times the sum of their covalent radii plus 0.1 Å, and hollows of different stacking aren't told apart.", "search": "The learned potential PET-MAD began 18 scans and 40 guesses with the bonds half made, and refined the lowest, which it also tried at 24 other places. Another learned potential climbed from 32 copies of the lowest tops. DFT tried 2 of the lowest paths, and a lower one may exist. Moves between sites and conformers are taken to be faster than the step. One calculator jumped between all these structures, which is the likely cause of any warning on its trajectory's energy.", "known_errors": ["Against 15 barriers of small molecules on Ru, Rh, Ir and NiAl, derived from measurements (three are those of functionals that match molecular beams, one of them RPBE), the mean absolute error was 0.41 eV (46% of the mean size) in rev-vdW-DF2, 0.50 (55%) in r²SCAN+rVV10, 0.35 (39%) in optB88-vdW and 0.16 (18%) in RPBE. On average rev-vdW-DF2 put the 7 from the gas 0.56 eV (77%) too low, the 5 splittings on the surface 0.29 eV (31%) too low and the 3 recombinations 0.28 eV (22%) too high. In rev-vdW-DF2, 29 differences between them of over 0.2 eV (0.87 on average) were 58% off, and 86% had the right sign. So rev-vdW-DF2 missed our pass mark (0.2 eV and 25%, with differences under 50% off and 85% right in sign). RPBE met it. Trends between faces are barely tested. No measured case had a halogen, a precursor or a large ligand, or was on Mo or a silicide.", "In all 26 whole reactions that were checked against tabulated enthalpies (of metal halides, carbonyls and RuO₄), all four methods put the way from the gaseous precursor to the film too far uphill, by a mean 1.6 to 1.9 eV a molecule (47% to 57% of the mean size). Their spread doesn't show this error, and how it's shared among the steps is unknown.", "A random 162 steps were searched again on PET-MAD alone, about three times as hard and from another seed. In rev-vdW-DF2 its top was over 0.1 eV lower (about 14% of a typical barrier) in 24, and that much higher in 11. Only 10 of the lower ones were converged saddles that lead to the products, and those were at most 0.5 eV lower.", "As a test of the program alone, VASP made r²SCAN+rVV10 single points on the same structures for 1099 steps of smaller fragments without spin. Its barriers differed from our DFT code's by a mean 0.004 eV (0.6% of their mean size), and by at most 0.03."], "outcome": "The top is a saddle that was converged on DFT's forces, with a negative curvature along its mode. DFT relaxations from its two sides gave the structures before and after it. Those could stop at 0.05 eV/Å, so either may be a shelf and no true minimum.", "top_above_the_reactants_eV": {"rev-vdW-DF2": 0.4, "r²SCAN+rVV10": 0.48, "optB88-vdW": 0.41, "RPBE": 0.61, "range": "0.21 eV, 44% of their mean size (0.08 eV without RPBE)"}, "reaction_energy_eV": {"rev-vdW-DF2": -0.33, "r²SCAN+rVV10": -0.22, "optB88-vdW": -0.33, "RPBE": -0.31, "range": "0.11 eV, 37% of their mean size (0.11 eV without RPBE)", "signs": "agree"}, "rates": {"about": "By transition-state theory, at kT/h over the highest in free energy of the top and the two sides, with no tunnelling, diffusion or count of equivalent paths. Where two fragments meet, a constant is per site, and is to be multiplied by both coverages. The adsorbate's atoms vibrate harmonically on a rigid slab, with imaginary modes and those under 50 cm⁻¹ raised to that, which understates the entropy of what is loosely bound.", "°C": [200, 300, 400], "forward": {"rev-vdW-DF2_zero_point_change_to_the_top_eV": 0.0, "rev-vdW-DF2_prefactor_over_the_top_at_300_°C_per_s": "7.7e+11", "log10_rate_constant_per_s": {"rev-vdW-DF2": [7.6, 8.3, 8.8], "r²SCAN+rVV10": [6.8, 7.7, 8.3], "optB88-vdW": [7.4, 8.2, 8.7], "RPBE": [5.3, 6.5, 7.3], "range": [2.3, 1.8, 1.5], "range_without_RPBE": [0.8, 0.6, 0.5]}}, "backward": {"rev-vdW-DF2_zero_point_change_to_the_top_eV": -0.01, "rev-vdW-DF2_prefactor_over_the_top_at_300_°C_per_s": "3.0e+12", "log10_rate_constant_per_s": {"rev-vdW-DF2": [4.8, 6.1, 7.1], "r²SCAN+rVV10": [5.2, 6.5, 7.4], "optB88-vdW": [4.7, 6.1, 7.0], "RPBE": [2.8, 4.5, 5.7], "range": [2.4, 2.0, 1.7], "range_without_RPBE": [0.5, 0.4, 0.4]}}}, "in_rev-vdW-DF2": {"apart": {"AlH(CH3)2Br*": "Al to 2 Al and 1 Ti; Br to 1 Al; C to 1 Al; H to 1 Al and 1 Ti", "TiBr3*": "Ti to 4 Al and 1 Ti; Br to 1 Al (×3)", "AlH(CH3)Br*": "Al to 4 Al and 1 Ti; Br to 1 Al; H to 1 Al", "Ti(CH3)Br3*": "Ti to 4 Al and 1 Ti; Br to 1 Al (×3); C to 1 Al"}, "along_the_path": {"before": {"eV_against_the_top_on_the_structures_mesh": -0.02, "parting_Al1–C3_Å": 2.21, "forming_C3–Ti12_Å": 3.54, "bonded": "Al to 2 Al and 1 Ti; Br to 1 Al (×4); C to 1 Al; H to 1 Al and 1 Ti; Ti to 4 Al and 1 Ti"}, "top": {"eV_against_the_top_on_the_structures_mesh": 0.0, "parting_Al1–C3_Å": 2.59, "forming_C3–Ti12_Å": 3.31, "bonded": "Al to 3 Al and 1 Ti; Br to 1 Al (×4); C to 1 Al; H to 1 Al and 1 Ti; Ti to 4 Al and 1 Ti"}, "after": {"eV_against_the_top_on_the_structures_mesh": -0.41, "parting_Al1–C3_Å": 3.61, "forming_C3–Ti12_Å": 2.32, "bonded": "Al to 2 Al and 1 Ti; Br to 1 Al (×4); C to 1 Al; H to 1 Ti; Ti to 4 Al and 1 Ti"}}, "at_the_top": {"bonds_to_the_slab_Å": {"Al1–Al(s)": [2.69, 2.87, 3.17], "Al1–Ti(s)": [2.74], "Br2–Al(s)": [2.56], "C3–Al(s)": [2.11], "H11–Ti(s)": [1.83], "H11–Al(s)": [1.96], "Ti12–Ti(s)": [2.72], "Ti12–Al(s)": [2.8, 2.96, 2.97, 3.04], "Br13–Al(s)": [2.59], "Br14–Al(s)": [2.56], "Br15–Al(s)": [2.65]}, "own_bonds_Å": {"Al1–Br2": 2.6, "Al1–C7": 1.98, "Al1–H11": 1.86, "Ti12–Br13": 2.56, "Ti12–Br14": 2.58, "Ti12–Br15": 2.51}, "bader_charge_e": -2.41, "bader_charges_e": {"Al1": 1.6, "Br2": -0.8, "C3": -0.77, "C7": -0.7, "Ti12": 1.11, "Br13": -0.69, "Br14": -0.69, "Br15": -0.66}, "work_function_eV": {"clean": 4.3, "with_it": 4.54}, "d_band_centre_of_the_bonded_atoms_when_clean_eV": 1.23, "moment_of_the_cell_μB": 0.49, "largest_move_of_a_slab_atom_Å": 0.25, "wavenumbers_cm-1": "59i 31 38 47 60 63 77 84 93 104 106 109 120 139 142 168 180 199 206 213 217 229 268 280 387 556 584 609 624 653 670 813 1168 1207 1366 1380 1389 1398 1420 2809 2927 2937 3000 3004 3016", "structure_Å": "Al1 0.00 0.00 1.45; Br2 1.99 -1.24 2.58; C3 0.07 2.47 2.20; H4 0.79 1.71 2.57; H5 0.65 3.41 2.27; H6 -0.72 2.52 2.97; C7 -1.31 -0.34 2.89; H8 -2.32 0.03 2.63; H9 -0.99 0.15 3.82; H10 -1.38 -1.42 3.08; H11 1.39 0.73 0.45; Ti12 -2.27 4.72 1.51; Br13 -3.57 2.82 2.63; Br14 -3.98 6.39 2.48; Br15 -0.40 5.97 2.60; Ti(s) 0.72 0.23 -1.19; Al(s) -0.71 -2.06 -0.12; Al(s) -0.63 2.51 0.21; Al(s) 2.11 -1.96 0.13; Al(s) 2.14 2.44 -0.15; Ti(s) -2.02 4.56 -1.20; Al(s) -3.39 2.37 0.09; Al(s) -0.61 6.71 0.07; Al(s) -3.41 6.80 0.02"}}, "doubts": ["Some of these results are doubtful; see the notes after them."], "notes_on_the_results": {"doubts": ["TiBr3* has a moment in r²SCAN+rVV10 that differs from rev-vdW-DF2's by over 2 μB, so that energy may include the slab's own magnetism.", "TiBr3* had the program's warning on its electronic state: unconfirmed state.", "The top has a moment in r²SCAN+rVV10 that differs from rev-vdW-DF2's by over 2 μB, so that energy may include the slab's own magnetism.", "The top had the program's warning on its electronic state: unconfirmed state."]}, "run_times": ["a search for a fragment's poses with the learned potential PET-MAD (95 atoms): 471 s on 16 vCPUs (AMD EPYC).", "a search for a step's saddles with the learned potential PET-MAD (99 atoms): 1,861 s on 16 vCPUs (AMD EPYC).", "rev-vdW-DF2 search for a saddle and its ends in our DFT code, with the learned potential PET-MAD choosing the steps (99 atoms): 980 s on 16 vCPUs (AMD EPYC).", "rev-vdW-DF2 relaxation of a slab in our DFT code (84 atoms): 22 s on 16 vCPUs (AMD EPYC).", "rev-vdW-DF2 single point on a slab in our DFT code, with a search for lower electronic states, 3 runs (84 to 99 atoms): 15 to 225 s each on 16 vCPUs (AMD EPYC).", "r²SCAN+rVV10 single point on a slab in our DFT code, with a search for lower electronic states, 2 runs (84 to 99 atoms): 85 to 1,379 s each on 16 vCPUs (AMD EPYC).", "optB88-vdW single point on a slab in our DFT code, with a search for lower electronic states, 2 runs (84 to 99 atoms): 29 to 185 s each on 16 vCPUs (AMD EPYC).", "RPBE single point on a slab in our DFT code, with a search for lower electronic states, 2 runs (84 to 99 atoms): 21 to 503 s each on 16 vCPUs (AMD EPYC, Intel Xeon).", "searches for saddles and their ends with a learned potential, and not DFT (99 atoms): 10 s on one shared H100.", "rev-vdW-DF2 force constants of an adsorbate by finite differences in our DFT code, 3 runs (99 atoms): 527 to 1,176 s each on 16 vCPUs (AMD EPYC, Intel Xeon)."]}